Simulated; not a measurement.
{"formula": "MgZnMn2O6", "space_group": "R3", "property": "effective masses", "method": {"name": "r²SCAN+U without spin–orbit coupling or phonons, as the bare bands' conductivity masses, averaged over each edge's carriers at 300 K", "program": "The DFT code and BoltzTraP2 26.3.1"}, "notes": ["A carrier's mass is the harmonic mean over directions.", "The distance to the next band is the least at one k-point, among the states within 0.1 eV of the edge.", "A density-of-states mass is that of one band with both spins which would hold as many carriers.", "The moments are held in their order, which a real crystal may have lost at 300 K. Another order, even of nearly the same energy, can halve or double a heavy mass.", "These masses can depend strongly on the U, and with the same U two codes differed by a quarter in one of our tests. Real carriers in such a crystal may hop as small polarons, which are left out.", "Coordinates of k are in the reciprocal axes of the conventional cell.", "The remaining notes are on the crystal's structure and ground state.", "In our tests on oxides, the gap in r²SCAN with a U missed measured ones by 0.5 eV on average, and was about as often too wide as too narrow.", "r²SCAN+U can choose the wrong magnetic order, or give one to a crystal that really has none."], "caution": "Some of these results are doubtful; see the notes after them.", "values": {"electron_mass_mₑ": 3.2, "electron_masses_by_direction_mₑ": {"in the ab plane": 3.7, "along c": 2.6}, "electron_density_of_states_mass_mₑ": 6.1, "effective_density_of_conduction_states_at_300_K_per_cm3": 3.8e+20, "conduction_bottom_at": "near k = (0.2, 0.4, 1)", "distance_to_the_next_conduction_band_of_its_spin_eV": 0.18, "distance_to_the_conduction_bottom_of_the_other_spin_eV": 0.7, "hole_mass_mₑ": 3.9, "hole_masses_by_direction_mₑ": {"in the ab plane": 3.9, "along c": 4.0}, "hole_density_of_states_mass_mₑ": 7.8, "effective_density_of_valence_states_at_300_K_per_cm3": 5.5e+20, "valence_top_at": "near k = (0.49, −0.13, 0.89)", "distance_to_the_next_valence_band_of_its_spin_eV": 0.09, "distance_to_the_valence_top_of_the_other_spin_eV": 0.38}, "structure": {"cell": {"a": 4.949, "c": 13.756}, "sites": [["Mg", "3a", 0, 0, 0], ["Zn", "3a", 0, 0, 0.2746], ["Mn", "3a", 0, 0, 0.4817], ["Mn", "3a", 0, 0, 0.7991], ["O", "9b", 0.0165, 0.644, 0.0646], ["O", "9b", 0.0438, 0.3503, 0.5526]], "relaxed_in": "r²SCAN+U (U = 1.7 eV on Mn)", "starting_structure": "a guess, made by putting other elements into another crystal's structure, and relaxing or resizing it with learned potentials"}, "ground_state": {"method": "r²SCAN+U", "program": "dft", "energy_above_hull_meV_per_atom": 2, "magnetic_order": "ferromagnetic"}, "notes_on_the_results": {"on_the_method": {"known_error": "We have no test on magnets or on bands as narrow as its electrons' and holes', whose masses depend strongly on the functional and the U, and whose real carriers often hop as small polarons."}}, "run_times": {"this_property": ["r²SCAN+U single point with band energies, 6 runs (10 atoms, 8×8×8 k-mesh, spin-polarised): from 11 s (bands at 2 k-points) to 26 s (bands at 302 k-points) on 16 vCPUs (AMD EPYC), summing to 1.8 min.", "BoltzTraP2, band interpolation and Boltzmann transport (10 atoms, 7 bands, 530 irreducible k-points): 13 s on 4 vCPUs (AMD EPYC).", "Together these used 30 vCPU-minutes."]}}